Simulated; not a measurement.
{"formula": "SrLa3Au4", "space_group": "P4/mmm", "property": "optical response and colour of a metal", "method": {"name": "r²SCAN", "program": "dft", "known_error": "In our tests on 21 metals, its reflectance near 633 nm missed the measured one by 4 percentage points in the median, but by 19 to 28 in copper, TiN and AuAl₂, and in an earlier test by 38 in VN."}, "notes": ["The spectrum is that of independent particles, without local fields or spin–orbit coupling. The free electrons' damping isn't calculated, but taken as 0.1 eV. The transitions between bands are smeared by 0.1 eV, and their lifetimes, which would smooth peaks and dips, are left out.", "A reflectance is a flat surface's at normal incidence, and the colour is that of its mirror reflection in daylight. They and ε are means over polarisations. The film is free-standing and has that mean ε, and the sunlight is AM1.5G. The sphere is far smaller than the wavelength, and a value for a range is a mean over photon energy. The dip is the lowest clear local minimum from 390 to 750 nm, and its place is only rough.", "r²SCAN puts the filled d bands of Au too high, so any transitions from them begin too low, in a true metal by some tenths of an eV. r²SCAN misplaces the f levels of La, so the transitions from or to them are unreliable.", "The lowest plasmon is taken as the first energy at which ε₁ rises through zero with an ε₂ under 2, or under 5 if that zero is sharp. The strongest peak of energy loss can lie far higher. Over 8 eV ε₁ often grazes zero, so the plasmon can be many eV wide, and another zero could have counted. Its energy hasn't been tested against measurement."], "values": {"unscreened_plasma_energy_of_free_electrons_eV": 4.8, "polarisation_of_plasmon_and_onset": "none, as they are those of the mean ε", "lowest_plasmon_eV": 10.72, "interband_onset_eV": null, "reflectance_percent": {"450 nm": 39, "550 nm": 65, "633 nm": 63, "650 nm": 61}, "permittivity_at_633_nm": {"ε1": -8.7, "ε2": 15}, "dip_in_reflectance": {"wavelength_nm": 400, "reflectance_percent": 20}, "interband_ε2": {"0.5 eV": 57, "0.75 eV": 28, "1 eV": 24, "1.25 eV": 15, "1.5 eV": 14, "2 eV": 13, "3 eV": 3.4, "5 eV": 8.0}, "plasmonic_quality_−ε1/ε2_at_633_nm": 0.59, "colour_CIELAB": {"L*": 84, "a*": -7, "b*": 23, "C*": 24}, "sunlight_absorbed_by_an_opaque_piece_percent": 37, "daylight_through_a_10_nm_film_percent": 43, "width_of_hyperbolic_range_eV": 0.0, "absorption_of_a_small_sphere_in_water_um2_per_um3": {"400 to 700 nm": 37, "700 to 1350 nm": 7.2}, "mean_interband_ε2_from_800_to_2500_nm": 24}, "structure": {"cell": {"a": 5.35, "c": 7.538}, "sites": [["Sr", "1a", 0, 0, 0], ["La", "1b", 0, 0, 0.5], ["La", "1c", 0.5, 0.5, 0], ["La", "1d", 0.5, 0.5, 0.5], ["Au", "4i", 0, 0.5, 0.2604]], "relaxed_in": "r²SCAN", "starting_structure": "a calculated one from the Alexandria database"}, "ground_state": {"method": "r²SCAN", "program": "dft", "energy_above_hull_meV_per_atom": 55, "magnetic_order": "none"}, "notes_on_the_results": {"notes": ["The mean ε₁ first rises through zero at 2.97 eV, but with an ε₂ of 3.6 that is too damped to count as a plasmon. With such a loss a zero counts only if its width is under a fifth of its energy, and this one's width is 0.81 eV. The lowest zero that is sharp, or has little loss, is the plasmon at 10.72 eV.", "Up to 8 eV, the mean ε₂ of the transitions between bands has a local peak of 9.5 at 4.3 eV. It is already over 1 at 0.3 eV, the lowest energy that is looked at, so no onset is given. A clear window, in which it stays under 1 just above the plasmon, is looked for only where the plasmon lies under 5 eV.", "At 633 nm, depending on the polarisation, it reflects 62% across c and 65% along c, a contrast of 2 points by the unrounded values.", "Between 0.5 and 5 eV, a small sphere of it in water absorbs with its most prominent peak at 2.66 eV, where its cross-section for each volume is 63 μm² per μm³ and ε is −2.5 + 4.0i. The sphere's plasmon needs ε₁ near −3.5 and a small ε₂.", "From 5.76 eV to 5.97 eV, ε₁ is negative for one polarisation and positive for another. But to count as hyperbolic it has to be larger in size than ε₂ in both, and no such range is 0.05 eV wide. Within that stretch it comes nearest at 5.79 eV, where ε is 0.26 + 6.5i across c and −0.33 + 7.4i along c."]}, "run_times": {"this_property": ["r²SCAN single point with independent-particle optics (8 atoms, 256 k-points, 162 bands, k·p interpolation between the k-points): 1.7 min on 4 vCPUs (AMD EPYC)."]}}